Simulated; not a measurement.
{"formula": "Ca2ZnSi2O7", "space_group": "P-42_1m", "property": "lattice thermal conductivity", "of": {"temperature_K": 300}, "method": {"name": "harmonic phonons by finite displacements in r²SCAN", "program": "Our DFT code for the forces and phonopy 4.13 for the interpolation, with our own scripts for the force constants and sums", "known_error": "In our tests of r²SCAN, 11 of 136 crystals with a measured structure had an imaginary mode, and in 7 crystals whose lowest mode was at 20i to 73i cm⁻¹, VASP's lay within 9 cm⁻¹ of it."}, "notes": ["The remaining notes are on the crystal's structure and ground state.", "The gap in r²SCAN is typically 20 to 30% too narrow, by our tests."], "caution": "Some of these results are doubtful; see the notes after them.", "values": {"conductivity_W_per_m_K": null}, "structure": {"cell": {"a": 7.81, "c": 4.992}, "sites": [["Ca", "4e", 0.1681, 0.6681, 0.4967], ["Zn", "2a", 0, 0, 0], ["Si", "4e", 0.359, 0.859, 0.066], ["O", "2c", 0, 0.5, 0.8167], ["O", "4e", 0.3584, 0.8584, 0.746], ["O", "8f", 0.0823, 0.1852, 0.7796]], "relaxed_in": "r²SCAN", "starting_structure": "a measured one from the Crystallography Open Database"}, "ground_state": {"method": "r²SCAN", "program": "our DFT code", "energy_above_hull_meV_per_atom": 8, "magnetic_order": "none"}, "notes_on_the_results": {"notes": ["No conductivity was calculated, since the Boltzmann equation needs every phonon to be real.", "There are imaginary modes at 1 of the 6 wavevectors that were calculated. The lowest calculated mode is 24i cm⁻¹ at X. It has 57% of its kinetic energy on O and 29% on Ca. O moves furthest. So the crystal would probably distort at 0 K, unless zero-point motion prevents it. Heat can make such a structure stable, which harmonic phonons can't show."]}, "run_times": {"this_property": ["Our DFT code, r²SCAN single point, 23 runs (24 atoms, 32 k-points): 14 to 24 s each on 4 vCPUs (AMD EPYC), summing to 8.0 min.", "Our DFT code, r²SCAN single point, 70 runs (48 atoms, 16 k-points): 10 to 27 s each on 16 vCPUs (AMD EPYC), summing to 19 min.", "Our DFT code, r²SCAN DFPT permittivity and Born charges with their ground state (24 atoms, 45 k-points, further k-points of its own for the field's response): 17 s on 16 vCPUs (AMD EPYC).", "phonopy, phonon spectrum and thermal properties from given force constants (24 atoms): 4 s on 4 vCPUs (AMD EPYC).", "phonopy, phonon density of states from given force constants (24 atoms): 3 s on 4 vCPUs (AMD EPYC).", "Together these used 5.6 vCPU-hours."]}}